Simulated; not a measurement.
{"material": "amorphous SiO₂/largely crystalline HfO₂ with an oxide layer of 75% Ga and 25% Ti", "family": "dipole layers between amorphous silica and largely crystalline hafnia", "design": {"dopant": "Ga", "codopant": "Ti", "share": 25}, "added_cations_1e14_per_cm2": {"Ga": 5.44, "Ti": 1.81}, "method": "Learned potentials made this structure. NEP89 quenched the two films, and PET-MAD relaxed them, and then, with every mass set to 25 u, melted the middle of the stack at 5000 K, held it at 3200 K for 4.5 ps, cooled it to 1400 K in 9 ps and then to 100 K, and relaxed it. r²SCAN at 500 eV (PAW, Γ point, dipole correction) then relaxed it for up to 12 steps, towards 0.12 eV/Å. Atoms tagged 0 stayed where the potentials put them, and those tagged 2 moved as one body. The undoped stacks' and crystalline oxides' values were calculated beforehand in the DFT code, with the same PAW files. A threshold shift is the vacuum step of a blank, which is the same stack with a layer of HfO₂, less this stack's.", "check_against_measurements": "This method missed its check: for six elements, differences between mean shifts were 0.32 V off, where 0.25 was allowed and predicting no change gives 0.44. That supports a large change's direction, and not its size. The other quantities are unchecked. No measured shift was compared for Ga. Measured with Ti alone, in other stacks: about +0.25 V for 1 nm of its oxide (Maeng et al., Applied Physics Letters 96, 082905, 2010).", "limits": "There is no silicon channel, gate metal or fixed charge, and the layer was put at the interface by hand. The potentials have no explicit long-range electrostatics. PET-MAD's energies favour large dipoles more than r²SCAN's do, so it probably exaggerates differences between layers. The slab's free faces can set its gap. The melt's height is fixed by an assumed volume for each oxide, which the added thickness mostly repeats.", "note": "This is one small glass. Its step scatters from glass to glass by 0.6 to 1.2 V, depending on the layer, so only the mean of many is a prediction. A state's shares are as the DFT code divides it among the atoms, and another division would give other shares.", "zero_of_the_shifts": "The blank only adds HfO₂ to HfO₂, which should shift nothing, yet its vacuum step lies 0.26 ± 0.05 V from that of the stack with no layer, for an unknown cause. So the zero of these shifts is unsure by about that much, and those from the blank were mostly more negative than the measured ones.", "threshold_shift_of_all_cells_V": {"mean": 0.077, "standard_error": 0.066, "cells": 128, "mean_from_the_stack_with_no_layer": 0.342}, "r2SCAN": {"vacuum_step_hafnia_less_silica_eV": -2.616, "slab_gap_eV": 3.649, "highest_filled_state_shares": {"Si": 0.03, "O": 0.95, "Hf": 0.01, "Ga": 0.01, "Ti": 0.0}, "lowest_empty_state_shares": {"Si": 0.0, "O": 0.24, "Hf": 0.14, "Ga": 0.0, "Ti": 0.62}, "threshold_shift_V": 0.311, "largest_force_left_eV_per_angstrom": 0.713, "dopants": {"Ga": {"effective_coordination_number": 4.14, "oxygen_bond_angstrom": 1.866, "share_of_its_oxygens_on_Si": 0.57, "share_of_its_oxygens_on_Hf": 0.61}, "Ti": {"effective_coordination_number": 3.96, "oxygen_bond_angstrom": 1.865, "share_of_its_oxygens_on_Si": 0.1, "share_of_its_oxygens_on_Hf": 0.8}}, "Si_O_Si_bridges": 39, "oxygens_on_one_Si": 18, "O_O_bonds": 0}, "structure_from_the_learned_potentials": {"cell_angstrom": [10.5, 10.5, 29.0], "elements": "Si O Si Si Si O O Si O O Si O O O O O Si O Si O O O O Si O Si Si O O O O Si O O O Si Si Si O O O Si Si Si Si O Si O O O O O O Si O O Si O O O O O O O O O Si O O Si O O Hf Hf O O O O Hf O Hf O O O O O O O Hf O O O O Hf Hf O O O Hf Hf O O Hf Hf O O O Hf O O O O O O O Hf Hf O Hf O O O O O O O O Hf O Hf O Hf Hf O O Hf O Hf O Hf O Hf Hf O Ga Ti O O O Ti O O O Ga Ga O O O Ga Ga O O Ga O O", "tags": "000101000001100001110101011000110100001110110110101011000011010011101011212221211122111211212222122122212211221122212211112211121211211221221111111111111111111111111", "positions_angstrom": [[4.517, 4.554, 6.359], [3.075, 4.313, 7.052], [4.161, 9.939, 6.376], [9.096, 8.678, 13.067], [8.043, 7.101, 6.442], [3.998, 0.708, 10.497], [4.951, 3.144, 5.703], [3.866, 0.668, 8.857], [1.1, 3.578, 8.719], [8.564, 9.489, 8.808], [5.426, 1.963, 6.72], [7.453, 0.564, 10.521], [7.771, 3.27, 11.581], [9.339, 2.092, 8.447], [1.422, 2.11, 6.612], [8.844, 5.83, 5.845], [1.598, 0.598, 7.192], [3.872, 5.321, 13.014], [2.952, 0.298, 11.712], [6.736, 8.439, 10.536], [9.036, 8.365, 6.504], [6.212, 6.38, 12.294], [6.899, 2.22, 7.285], [0.411, 6.243, 12.595], [2.257, 0.732, 8.671], [5.781, 7.178, 10.946], [7.957, 9.522, 10.328], [7.51, 6.721, 7.939], [4.508, 1.939, 8.073], [8.569, 0.456, 6.55], [0.462, 3.458, 15.999], [1.887, 7.072, 16.268], [5.689, 4.797, 7.466], [0.379, 6.596, 16.105], [2.621, 10.382, 6.157], [6.006, 6.187, 8.238], [9.541, 4.578, 6.561], [8.461, 1.982, 7.066], [4.218, 7.569, 10.986], [5.865, 6.032, 9.805], [9.892, 9.844, 14.011], [9.264, 9.726, 7.34], [5.42, 5.537, 13.42], [10.033, 2.739, 14.841], [1.624, 3.633, 7.166], [1.65, 6.831, 11.691], [7.661, 1.612, 11.772], [5.227, 0.574, 5.905], [9.082, 9.138, 11.48], [0.638, 4.596, 6.302], [9.618, 3.526, 13.511], [5.017, 7.252, 7.517], [9.105, 1.263, 12.354], [2.918, 7.844, 11.915], [9.304, 4.631, 8.194], [4.519, 5.859, 5.368], [5.155, 7.275, 5.891], [0.322, 10.137, 7.385], [10.164, 7.493, 13.285], [2.39, 9.309, 11.445], [6.736, 7.377, 5.507], [9.107, 4.479, 17.7], [4.384, 8.617, 5.47], [4.37, 9.854, 8.016], [1.043, 5.254, 13.686], [10.087, 3.336, 10.672], [9.244, 3.893, 11.947], [8.979, 3.137, 6.044], [2.905, 5.835, 15.837], [10.008, 3.449, 9.079], [1.605, 1.176, 11.859], [9.654, 5.471, 11.86], [3.699, 2.87, 22.112], [2.151, 6.426, 19.586], [8.942, 1.46, 21.626], [3.701, 1.498, 23.586], [1.952, 3.988, 21.81], [3.006, 0.035, 18.988], [0.2, 2.874, 22.107], [7.104, 0.326, 20.044], [2.11, 1.879, 16.045], [9.997, 0.06, 19.572], [5.447, 1.46, 21.626], [3.697, 6.758, 23.557], [8.887, 1.807, 15.445], [0.749, 5.147, 19.125], [5.728, 1.653, 15.49], [1.954, 9.245, 21.798], [5.49, 7.046, 19.456], [3.747, 0.433, 13.204], [7.199, 4.319, 23.63], [0.676, 0.592, 17.172], [3.696, 4.316, 23.632], [0.202, 8.128, 22.078], [5.447, 5.466, 23.196], [8.948, 3.985, 21.815], [8.873, 6.69, 18.809], [3.705, 9.554, 23.616], [8.952, 0.204, 23.204], [3.602, 9.118, 17.496], [5.447, 3.986, 21.82], [0.201, 4.319, 23.625], [7.202, 8.125, 22.082], [4.978, 0.738, 19.687], [0.198, 6.758, 23.55], [5.445, 6.713, 21.604], [3.941, 5.412, 19.464], [8.653, 4.834, 19.568], [5.456, 9.243, 21.801], [1.951, 6.718, 21.6], [3.294, 0.285, 16.159], [3.98, 2.574, 20.017], [7.196, 1.5, 23.587], [0.203, 9.556, 23.616], [0.201, 1.499, 23.577], [9.461, 10.479, 16.101], [3.703, 8.126, 22.08], [7.196, 6.759, 23.558], [6.363, 0.398, 16.793], [3.741, 8.004, 19.955], [7.462, 3.033, 19.916], [5.375, 9.793, 18.225], [8.943, 6.715, 21.6], [7.206, 9.555, 23.621], [8.236, 0.81, 17.718], [6.668, 5.342, 19.4], [0.356, 7.945, 20.025], [1.951, 5.466, 23.188], [4.888, 7.324, 17.53], [7.196, 2.872, 22.113], [9.528, 8.656, 17.384], [5.287, 3.819, 18.977], [8.949, 5.466, 23.191], [10.323, 2.66, 19.613], [7.147, 8.125, 19.976], [5.454, 0.204, 23.205], [1.955, 1.462, 21.624], [9.136, 8.656, 19.365], [8.952, 9.243, 21.799], [1.955, 0.204, 23.202], [1.956, 2.655, 17.934], [1.218, 1.065, 19.094], [5.078, 2.276, 13.854], [3.18, 3.056, 14.736], [0.37, 3.769, 17.927], [9.242, 6.715, 16.988], [0.721, 1.575, 14.486], [7.65, 9.695, 15.836], [6.372, 1.4, 12.7], [8.443, 1.313, 19.532], [5.562, 6.469, 14.8], [5.94, 4.053, 13.777], [5.657, 1.862, 18.243], [6.734, 8.111, 15.088], [0.196, 0.688, 12.866], [5.196, 9.203, 15.6], [7.601, 8.388, 13.518], [3.415, 8.034, 13.433], [2.652, 4.773, 14.221], [4.764, 5.895, 16.366], [2.449, 8.512, 15.762], [2.2, 7.464, 17.853], [3.698, 9.478, 14.501], [7.794, 6.911, 16.094], [5.099, 4.328, 17.13]]}, "structure_after_r2SCAN": {"cell_angstrom": [10.5, 10.5, 29.0], "elements": "Si O Si Si Si O O Si O O Si O O O O O Si O Si O O O O Si O Si Si O O O O Si O O O Si Si Si O O O Si Si Si Si O Si O O O O O O Si O O Si O O O O O O O O O Si O O Si O O Hf Hf O O O O Hf O Hf O O O O O O O Hf O O O O Hf Hf O O O Hf Hf O O Hf Hf O O O Hf O O O O O O O Hf Hf O Hf O O O O O O O O Hf O Hf O Hf Hf O O Hf O Hf O Hf O Hf Hf O Ga Ti O O O Ti O O O Ga Ga O O O Ga Ga O O Ga O O", "tags": "000101000001100001110101011000110100001110110110101011000011010011101011212221211122111211212222122122212211221122212211112211121211211221221111111111111111111111111", "positions_angstrom": [[4.517, 4.554, 6.359], [3.075, 4.313, 7.052], [4.161, 9.939, 6.376], [9.023, 8.917, 12.956], [8.043, 7.101, 6.442], [3.913, 0.741, 10.485], [4.951, 3.144, 5.703], [3.866, 0.668, 8.857], [1.1, 3.578, 8.719], [8.564, 9.489, 8.808], [5.426, 1.963, 6.72], [7.261, 0.786, 10.351], [7.613, 3.573, 11.197], [9.339, 2.092, 8.447], [1.422, 2.11, 6.612], [8.844, 5.83, 5.845], [1.598, 0.598, 7.192], [4.053, 5.17, 13.068], [2.687, 0.384, 11.531], [6.562, 8.694, 10.368], [9.036, 8.365, 6.504], [6.016, 6.836, 12.198], [6.899, 2.22, 7.285], [0.262, 6.47, 12.244], [2.257, 0.732, 8.671], [5.631, 7.428, 10.757], [7.81, 9.744, 10.218], [7.51, 6.721, 7.939], [4.508, 1.939, 8.073], [8.569, 0.456, 6.55], [0.258, 3.862, 15.747], [1.609, 7.571, 15.978], [5.689, 4.797, 7.466], [0.093, 7.122, 15.801], [2.621, 10.382, 6.157], [6.006, 6.187, 8.238], [9.541, 4.578, 6.561], [8.461, 1.982, 7.066], [4.05, 7.746, 10.665], [5.841, 6.144, 9.809], [9.741, 10.126, 13.892], [9.264, 9.726, 7.34], [5.497, 5.907, 13.372], [9.819, 3.129, 14.612], [1.624, 3.633, 7.166], [1.502, 6.898, 11.265], [7.382, 1.938, 11.534], [5.227, 0.574, 5.905], [8.892, 9.457, 11.416], [0.638, 4.596, 6.302], [9.305, 3.925, 13.324], [5.017, 7.252, 7.517], [8.737, 1.547, 12.32], [2.717, 7.946, 11.564], [9.304, 4.631, 8.194], [4.519, 5.859, 5.368], [5.155, 7.275, 5.891], [0.322, 10.137, 7.385], [10.2, 7.808, 12.957], [2.132, 9.399, 11.2], [6.736, 7.377, 5.507], [8.896, 4.945, 17.476], [4.384, 8.617, 5.47], [4.37, 9.854, 8.016], [0.926, 5.474, 13.316], [10.052, 3.481, 10.678], [9.038, 4.192, 11.734], [8.979, 3.137, 6.044], [2.618, 6.303, 15.591], [10.008, 3.449, 9.079], [1.33, 1.268, 11.591], [9.436, 5.767, 11.582], [3.441, 3.287, 21.865], [1.887, 6.996, 19.314], [8.684, 1.876, 21.379], [3.443, 1.915, 23.339], [1.694, 4.405, 21.562], [2.741, 0.448, 18.825], [-0.058, 3.29, 21.86], [6.851, 0.72, 19.812], [1.899, 2.22, 15.783], [9.735, 0.508, 19.315], [5.189, 1.876, 21.379], [3.439, 7.175, 23.31], [8.703, 2.211, 15.288], [0.714, 5.634, 18.611], [5.598, 2.25, 15.184], [1.696, 9.662, 21.551], [5.231, 7.467, 19.213], [3.368, 0.438, 13.028], [6.941, 4.735, 23.383], [0.483, 0.911, 16.911], [3.438, 4.733, 23.385], [-0.056, 8.545, 21.831], [5.189, 5.883, 22.949], [8.69, 4.402, 21.568], [8.686, 7.097, 18.657], [3.447, 9.971, 23.369], [8.694, 0.62, 22.957], [3.345, 9.638, 17.234], [5.189, 4.403, 21.573], [-0.057, 4.735, 23.378], [6.944, 8.542, 21.835], [4.722, 1.172, 19.431], [-0.06, 7.175, 23.303], [5.187, 7.13, 21.357], [3.68, 5.893, 19.207], [8.34, 5.198, 19.321], [5.198, 9.66, 21.554], [1.694, 7.135, 21.353], [3.249, 0.864, 16.184], [3.708, 2.998, 19.775], [6.938, 1.917, 23.34], [-0.054, 9.972, 23.369], [-0.057, 1.916, 23.33], [9.21, 10.842, 15.909], [3.445, 8.542, 21.832], [6.938, 7.175, 23.311], [6.014, 0.904, 16.485], [3.501, 8.454, 19.715], [7.191, 3.437, 19.691], [5.121, 10.239, 17.98], [8.685, 7.131, 21.354], [6.948, 9.972, 23.374], [7.933, 1.234, 17.478], [6.384, 5.742, 19.075], [0.128, 8.391, 19.773], [1.693, 5.883, 22.942], [4.617, 7.795, 17.295], [6.939, 3.289, 21.866], [9.253, 9.057, 17.184], [4.952, 4.258, 18.7], [8.691, 5.883, 22.944], [10.075, 3.157, 19.363], [6.892, 8.527, 19.73], [5.196, 0.621, 22.958], [1.697, 1.878, 21.377], [8.872, 9.083, 19.13], [8.694, 9.66, 21.552], [1.697, 0.621, 22.955], [1.702, 3.02, 17.673], [0.981, 1.481, 18.837], [4.997, 3.094, 13.619], [2.995, 3.404, 14.554], [0.158, 4.174, 17.651], [9.006, 7.058, 16.835], [0.488, 1.98, 14.201], [7.36, 10.158, 15.613], [5.965, 1.994, 12.333], [8.162, 1.716, 19.267], [5.354, 6.898, 14.672], [6.308, 4.573, 13.735], [5.401, 2.311, 18.002], [6.555, 8.535, 14.99], [-0.094, 1.015, 12.656], [4.95, 9.574, 15.29], [7.61, 8.472, 13.511], [3.189, 7.961, 13.114], [2.478, 5.128, 14.055], [4.454, 6.362, 16.189], [2.214, 8.969, 15.407], [1.932, 8.014, 17.545], [3.542, 9.471, 14.084], [7.473, 7.31, 16.113], [4.72, 4.738, 16.849]]}, "run_times": ["melt and quench of 2 cells with the learned potential PET-MAD, 64 runs (165 atoms): 2,139 to 5,651 s each on 4 vCPUs (AMD EPYC, Intel Xeon).", "r²SCAN relaxation, 128 runs (165 atoms): 107 to 778 s each on 16 vCPUs (AMD EPYC, Intel Xeon).", "HSE06 single point, 4 runs (165 atoms): 545 to 797 s each on 16 vCPUs (AMD EPYC)."]}